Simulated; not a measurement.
{"formula": "Ca2AgZn6", "space_group": "Fm-3m", "property": "optical response and colour of a metal", "method": {"name": "r²SCAN", "program": "dft", "known_error": "In our tests on 21 metals, its reflectance near 633 nm missed the measured one by 4 percentage points in the median, but by 19 to 28 in copper, TiN and AuAl₂, and in an earlier test by 38 in VN."}, "notes": ["The spectrum is that of independent particles, without local fields or spin–orbit coupling. The free electrons' damping isn't calculated, but taken as 0.1 eV. The transitions between bands are smeared by 0.1 eV, and their lifetimes, which would smooth peaks and dips, are left out.", "A reflectance is a flat surface's at normal incidence, and the colour is that of its mirror reflection in daylight. They and ε are means over polarisations. The film is free-standing and has that mean ε, and the sunlight is AM1.5G. The sphere is far smaller than the wavelength, and a value for a range is a mean over photon energy.", "The lowest plasmon is taken as the first energy at which ε₁ rises through zero with an ε₂ under 2, or under 5 if that zero is sharp. The strongest peak of energy loss can lie far higher. Over 8 eV ε₁ often grazes zero, so the plasmon can be many eV wide, and another zero could have counted. Its energy hasn't been tested against measurement."], "structure": {"cell": {"a": 8.9}, "sites": [["Ca", "8c", 0.25, 0.25, 0.25], ["Ag", "4a", 0, 0, 0], ["Zn", "24e", 0.2902, 0, 0]], "relaxed_in": "r²SCAN", "starting_structure": "a calculated one from the Alexandria database"}, "values": {"unscreened_plasma_energy_of_free_electrons_eV": 5.05, "lowest_plasmon_eV": 11.08, "interband_onset_eV": null, "reflectance_percent": {"450 nm": 74, "550 nm": 81, "633 nm": 83, "650 nm": 83}, "permittivity_at_633_nm": {"ε1": -20, "ε2": 10}, "interband_ε2": {"0.5 eV": 125, "0.75 eV": 94, "1 eV": 58, "1.25 eV": 34, "1.5 eV": 21, "2 eV": 8.9, "3 eV": 4.7, "5 eV": 5.1}, "plasmonic_quality_−ε1/ε2_at_633_nm": 2.1, "colour_CIELAB": {"L*": 92, "a*": 1, "b*": 6, "C*": 6}, "sunlight_absorbed_by_an_opaque_piece_percent": 19, "daylight_through_a_10_nm_film_percent": 35, "absorption_of_a_small_sphere_in_water_um2_per_um3": {"400 to 700 nm": 20, "700 to 1350 nm": 2.0}, "mean_interband_ε2_from_800_to_2500_nm": 64}, "ground_state": {"method": "r²SCAN", "program": "dft", "energy_above_hull_meV_per_atom": 117, "magnetic_order": "none"}, "notes_on_the_results": {"notes": ["With the transitions between bands, the lowest plasmon lies at 11.08 eV, where the mean ε₁ rises through zero and ε₂, with the free electrons' part, is 0.67.", "Up to 8 eV, the mean ε₂ of the transitions between bands has a local peak of 5.1 at 5.0 eV. It is already over 1 at 0.3 eV, the lowest energy that is looked at, so no onset is given. A clear window, in which it stays under 1 just above the plasmon, is looked for only where the plasmon lies under 5 eV.", "Between 0.5 and 5 eV, a small sphere of it in water absorbs with its most prominent peak at 3.84 eV, where its cross-section for each volume is 130 μm² per μm³ and ε is −3.0 + 3.1i. The sphere's plasmon needs ε₁ near −3.5 and a small ε₂."]}, "run_times": {"this_property": ["r²SCAN single point with independent-particle optics (9 atoms, 7×7×7 k-mesh, 122 bands, k·p interpolation between the k-points): 70 s on 4 vCPUs (Intel Xeon)."]}}